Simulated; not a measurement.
{"formula": "FeMoO4", "space_group": "C2/m", "property": "effective masses", "method": {"name": "r²SCAN+U without spin–orbit coupling or phonons, as the bare bands' conductivity masses, averaged over each edge's carriers at 300 K", "program": "The DFT code and BoltzTraP2 26.3.1"}, "notes": ["A carrier's mass is the harmonic mean over directions.", "The distance to the next band is the least at one k-point, among the states within 0.1 eV of the edge.", "The moments are held in their order, which a real crystal may have lost at 300 K. Another order, even of nearly the same energy, can halve or double a heavy mass.", "Values are capped at 50 mₑ. A heavier mass is only rough, and the interpolation's noise can make it far too light.", "These masses can depend strongly on the U, and with the same U two codes differed by a quarter in one of our tests. Real carriers in such a crystal may hop as small polarons, which are left out.", "The remaining notes are on the crystal's structure and ground state.", "In our tests on oxides, the gap in r²SCAN with a U missed measured ones by 0.5 eV on average, and was about as often too wide as too narrow.", "r²SCAN+U can choose the wrong magnetic order, or give one to a crystal that really has none."], "caution": "Some of these results are doubtful; see the notes after them.", "values": {"electron_mass_mₑ": 5.3, "electron_masses_by_direction_mₑ": {"along b": 2.0, "at 8° from a": 16, "at 8° from the normal to the ab plane": "over 50"}, "electron_density_of_states_mass_mₑ": 6.4, "effective_density_of_conduction_states_at_300_K_per_cm3": 4e+20, "distance_to_the_next_conduction_band_of_its_spin_eV": 0.07, "hole_mass_mₑ": 8.9, "hole_masses_by_direction_mₑ": {"along b": 4.1, "at 25° from [101]": 12, "at 3° from [10−1]": "over 50"}, "hole_density_of_states_mass_mₑ": 7.3, "effective_density_of_valence_states_at_300_K_per_cm3": 5e+20, "distance_to_the_next_valence_band_of_its_spin_eV": 0.04}, "structure": {"cell": {"a": 10.35, "b": 9.374, "c": 7.111, "beta": 106.38}, "sites": [["Fe", "4g", 0, 0.1822, 0], ["Fe", "4i", 0.2042, 0, 0.3569], ["Mo", "4h", 0, 0.2483, 0.5], ["Mo", "4i", 0.2669, 0, 0.8995], ["O", "4i", 0.1406, 0, 0.0371], ["O", "4i", 0.1934, 0, 0.6436], ["O", "8j", 0.0428, 0.153, 0.3041], ["O", "8j", 0.1365, 0.3461, 0.0367], ["O", "8j", 0.139, 0.3549, 0.6068]], "relaxed_in": "r²SCAN+U (U = 2.5 eV on Fe and 2.7 eV on Mo)", "starting_structure": "a calculated one from the Materials Project"}, "ground_state": {"method": "r²SCAN+U", "program": "dft", "energy_above_hull_meV_per_atom": 19, "magnetic_order": "antiferromagnetic"}, "notes_on_the_results": {"notes": ["Electrons: 2.04 mₑ along b, 15.5 at 8° from a and 58 at 8° from the normal to the ab plane, with a harmonic mean of 5.25. Their density-of-states mass, with all bands and valleys, is 6.36 mₑ. At the edge's own wavevector, the next band of its spin lies 0.25 eV higher. Among the states within 0.1 eV of the edge, that vertical distance falls to about 0.07 eV.", "Holes: 4.08 mₑ along b, 11.5 at 25° from [101] and 290 at 3° from [10−1], with a harmonic mean of 8.94. Their density-of-states mass, with all bands and valleys, is 7.33 mₑ. At the edge's own wavevector, the next band of its spin lies 0.11 eV lower. Among the states within 0.1 eV of the edge, that vertical distance falls to about 0.04 eV.", "The magnetic cell is twice as large as the crystal's primitive cell. That folds the bands, so the next band can be the same one, brought from another wavevector.", "The remaining notes are on the crystal's structure and ground state.", "Another structure of this formula, one built by analogy with a form of MnMoO₄, in space group P2/c, lies 11 meV per atom below the crystal."], "on_the_method": {"known_error": "We have no test on magnets or on bands as narrow as its electrons' and holes', whose masses depend strongly on the functional and the U, and whose real carriers often hop as small polarons."}}, "run_times": {"this_property": ["r²SCAN+U single point with band energies, 5 runs (48 atoms, 72 k-points, spin-polarised): from 75 s (bands at 28 k-points) to 6.1 min (bands at 320 k-points) on 16 vCPUs (AMD EPYC), summing to 20 min.", "BoltzTraP2, band interpolation and Boltzmann transport (48 atoms, 22 bands, 364 irreducible k-points): 8 s on 4 vCPUs (AMD EPYC).", "Together these used 5.3 vCPU-hours."]}}